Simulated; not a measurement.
{"formula": "Ba4ZrOs3O12", "space_group": "R-3m", "property": "relaxed structure and formation energy", "method": {"name": "r²SCAN", "program": "dft", "known_error": "On oxides and halides in our tests, it missed measured formation enthalpies by 0.07 eV per atom and volumes by 1% on average. Its competing phases and elements may have used any of our builds. Put on one zero, their energies agreed within 0.13 meV per atom in nine of ten, but about one magnetic run in fifty ended in another state."}, "notes": ["A learned potential took the relaxation's first steps, and DFT finished it. No distortion of lower symmetry was looked for, except any that an order of spins or orbitals brings, so the crystal may be unstable against one.", "The values with spin–orbit coupling rest on a further run, with no atom moved and the spins started along c. All the others leave it out.", "The hull is built from a list of measured and predicted phases of these elements, in the same method. Most of those were relaxed by a learned potential and then loosely by DFT, which in a few left the potential's cell as it was.", "In our tests the cohesive energies of 22 transition metals missed by 0.4 eV per atom on average, and a compound carries its elements' errors in proportion.", "A label such as Ba1 counts that element's sites, in the structure's order.", "The formation energy is relative to bcc Ba, ω-Zr (lower in r²SCAN than its usual form), hcp Os and O₂ molecules.", "Our list of phases has no other structure of this formula, so none was compared.", "With spin–orbit coupling a gap in r²SCAN is usually too narrow, so it needn't be nearer the real one than the gap without.", "The magnetic orders were compared without spin–orbit coupling, which is strong on Os, and can change which is lowest.", "r²SCAN can choose the wrong magnetic order, or give one to a crystal that really has none."], "caution": "Some of these results are doubtful; see the notes after them.", "values": {"formation_energy_eV_per_atom": -2.373, "energy_above_hull_meV_per_atom": 25, "cohesive_energy_eV_per_atom": 5.99, "band_gap_eV": 0.28, "gap_is_direct": false, "least_direct_gap_eV": 0.44, "density_g_per_cm3": 8.18, "volume_Å3_per_atom": 14.24, "magnetic_order": "antiferromagnetic", "kind_of_order_is_decided_in_this_method": true, "net_moment_μB_per_formula_unit": 0.0, "formation_energy_with_spin_orbit_eV_per_atom": -2.372, "band_gap_with_spin_orbit_eV": 0.0, "dimensions_of_bonding": 3, "is_polar": false, "nearest_neighbours_Å": {"Os–O": 1.98, "Zr–O": 2.08, "Ba–O": 2.81}, "neighbours": {"Ba1": "12 O (6 at 2.92, 3 at 2.99 and 3 at 3.12 Å) [BaO₁₂ anticuboctahedron]", "Ba2": "12 O (3 at 2.81, 6 at 2.91 and 3 at 3.04 Å) [BaO₁₂ cuboctahedron]", "Zr": "6 O at 2.08 Å [ZrO₆ octahedron]", "Os1": "6 O at 2.05 Å and 2 Os at 2.57 Å [OsO₆ octahedron, angles 83 to 97°]", "Os2": "6 O (3 at 1.98 and 3 at 2.01 Å) and 1 Os at 2.57 Å [OsO₆ octahedron, angles 85 to 92°]", "O1": "2 Os at 2.01 and 2.05 Å (78° apart) and 4 Ba (1 at 2.81, 2 at 2.92 and 1 at 2.99 Å)", "O2": "1 Os at 1.98 Å, 1 Zr at 2.08 Å (Os–O–Zr 180°) and 4 Ba (2 at 2.91, 1 at 3.04 and 1 at 3.12 Å)"}, "shortest_distances_of_other_pairs_Å": {"Ba–Os": 3.48, "Ba–Zr": 3.63, "Ba–Ba": 3.99}, "lowest_mixture_of_other_formulas": [{"formula": "Ba2OsO5", "space_group": "Pnma", "share_of_atoms": 0.45, "formation_energy_eV_per_atom": -2.258, "structure_is_by_analogy": true}, {"formula": "Ba2Os3O9", "space_group": "I23", "share_of_atoms": 0.263, "formation_energy_eV_per_atom": -1.839, "structure_is_by_analogy": true}, {"formula": "BaZrO3", "space_group": "Pm-3m", "share_of_atoms": 0.25, "formation_energy_eV_per_atom": -3.596, "structure_is_from": "the Materials Project"}, {"formula": "Os", "share_of_atoms": 0.037}], "energy_above_that_mixture_meV_per_atom": 25}, "structure": {"cell": {"a": 5.815, "c": 29.178}, "sites": [["Ba", "6c", 0, 0, 0.1296], ["Ba", "6c", 0, 0, 0.2862], ["Zr", "3a", 0, 0, 0], ["Os", "3b", 0, 0, 0.5], ["Os", "6c", 0, 0, 0.412], ["O", "18h", 0.1561, 0.8439, 0.4549], ["O", "18h", 0.1628, 0.8372, 0.6263]], "relaxed_in": "r²SCAN", "before_relaxation": {"source": "a calculated one from the Open Quantum Materials Database", "space_group": "R-3m", "cell": {"a": 5.81, "c": 29.278}, "sites": [["Ba", "6c", 0, 0, 0.129], ["Ba", "6c", 0, 0, 0.2862], ["Zr", "3a", 0, 0, 0], ["Os", "3b", 0, 0, 0.5], ["Os", "6c", 0, 0, 0.412], ["O", "18h", 0.158, 0.842, 0.456], ["O", "18h", 0.1627, 0.8373, 0.626]]}}, "notes_on_the_results": {"notes": ["Through its 12 O, Ba1 shares faces with 7 Ba, 1 Zr and 6 Os, and corners with 9 Ba and 3 Os. Through its 12 O, Ba2 shares faces with 7 Ba, 3 Zr and 4 Os, and corners with 9 Ba and 3 Os. Through its 6 O, Zr shares faces with 8 Ba, and corners with 6 Os. Through its 6 O, Os1 shares faces with 6 Ba and 2 Os, and corners with 6 Ba. Through its 6 O, Os2 shares faces with 7 Ba and 1 Os, and corners with 3 Ba and 3 Zr.", "The band gap is indirect, from the zone-boundary point k = (0.5, 0, 0.5) to the zone-boundary point k = (0, 0, 1.5). The least direct gap lies at the zone-boundary point k = (0, 0.5, 1). Here k is in the reciprocal axes of the conventional cell.", "With spin–orbit coupling it has no gap, as the valence and conduction bands touch.", "Without a U, the gap in r²SCAN of a compound with moments on an open d shell can be several times too narrow.", "By the formula's charges, its Os has four 5d electrons, and in an octahedron spin–orbit coupling usually leaves such an ion with no moment (J = 0). So the real crystal may well have no moments on Os, and no order of them. In our tests K₂OsBr₆ and Ba₂YIrO₆ kept their moments even with the coupling, though both are really non-magnetic (Warzanowski et al., doi:10.1103/PhysRevB.108.125120, 2023; and Hammerath et al., arXiv:1707.06027, 2017)."]}, "run_times": {"relaxation_and_ground_state": ["The learned potential PET-MAD, first guess at the structure, which DFT may not use (20 atoms): 10 s on 4 vCPUs (AMD EPYC).", "r²SCAN single point, 9 runs (20 atoms): from 12 s (64 k-points, light settings) to 31 s (64 k-points, spin-polarised, light settings) on 4 vCPUs (Intel Xeon), summing to 3.2 min.", "r²SCAN single point, 12 runs (spin-polarised): from 8 s (20 atoms, 49 k-points, light settings) to 34 s (20 atoms, 392 k-points) on 16 vCPUs (Intel Xeon), summing to 3.9 min.", "r²SCAN relaxation, 2 runs (20 atoms, spin-polarised): 22 s (64 k-points, 5 steps) and 35 s (196 k-points, 7 steps) on 16 vCPUs (Intel Xeon).", "r²SCAN single point with band energies, 3 runs (20 atoms, 196 k-points, spin-polarised): from 33 s (bands at 11 k-points) to 63 s (bands at 69 k-points) on 16 vCPUs (Intel Xeon), summing to 2.6 min.", "r²SCAN single point with band energies (20 atoms, 49 k-points, bands at 9 k-points, spin-polarised): 40 s on 4 vCPUs (Intel Xeon).", "r²SCAN+SOC single point with band energies (20 atoms, 49 k-points, bands at 9 k-points): 31 s on 16 vCPUs (Intel Xeon).", "Together these used 2.4 vCPU-hours."]}}